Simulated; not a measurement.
{"formula": "CaCu2In4", "space_group": "Pnma", "property": "orbital make-up of the electronic states", "method": {"name": "r²SCAN, with Löwdin's projections of the states", "program": "our DFT code", "known_error": "In our tests on 61 crystals, our DFT code and VASP agreed within 0.05 eV on a centre and 1 point on a share nine times in ten, but another choice of orbitals often changes a share by 10 to 60% of itself, and typically moves a centre by 0.1 eV, or by 0.3 for an early metal's d and 0.7 for a metal's p."}, "notes": ["Our DFT code projects the states on free atoms' orbitals, made orthogonal by Löwdin's method, and our own script averages over energy, so counts and shares are approximate.", "A shell's centre is the mean energy of the middle 80% of its filled states, over all its element's atoms, and its marks are the means around their 10% and 90% points. Its count includes its share of the bonds, so a formally empty shell has one too.", "Energies are from the Fermi level, and states are counted down to −12 eV, or −17 for In 5s and In 5p. A shell may have gaps between its marks, so its centre is a mean and needn't be a level. Weight in a distant band can pull a mark far out, and the centre too.", "Densities of states are of both spins, and are converged to about 5%, except beside narrow peaks and in dips. Those at the Fermi level are averaged over about 0.1 eV, so beside a steep edge they take in its tail.", "The rest of the states lies in shells that aren't named, such as most elements' outer s, or in no orbital, as between the atoms. Most metals' empty p shells aren't projected on, so their neighbours' counts and shares take in part of that weight.", "The empty d shell of Ca is projected on for the shares, and not for the counts.", "The d shell of Ca is wide enough to take in part of the neighbours' states, so its weight at the Fermi level can be too high.", "These states are calculated without spin–orbit coupling, which would split In 5p."], "values": {"filled_shells": {"Cu 3d": {"electrons_per_atom": 9.7, "centre_eV": -3.26, "lower_mark_eV": -3.8, "upper_mark_eV": -2.6}, "In 5s": {"electrons_per_atom": 1.2, "centre_eV": -5.54, "lower_mark_eV": -8.5, "upper_mark_eV": -1.5}, "In 5p": {"electrons_per_atom": 2.3, "centre_eV": -3.0, "lower_mark_eV": -7.1, "upper_mark_eV": -0.5}}, "states_at_the_fermi_level_per_eV_per_atom": 0.31, "mean_states_per_eV_per_atom_in_ranges_from_the_fermi_level": {"−1.5 to 0 eV": 0.42, "−0.3 to 0 eV": 0.36, "0 to 0.3 eV": 0.28, "0 to 1.5 eV": 0.29}, "shares_at_the_fermi_level_percent": {"In 5p": 58, "Ca 3d": 14, "In 5s": 14, "Cu 3d": 6, "the rest": 8}, "states_at_the_fermi_level_per_eV_per_atom_of_its_element": {"Ca 3d": 0.3, "Cu 3d": 0.07, "In 5s": 0.074, "In 5p": 0.32}}, "structure": {"cell": {"a": 17.86, "b": 4.436, "c": 7.425}, "sites": [["Ca", "4c", 0.1445, 0.25, 0.049], ["Cu", "4c", 0.2179, 0.25, 0.5522], ["Cu", "4c", 0.4595, 0.25, 0.7506], ["In", "4c", 0.0649, 0.25, 0.4858], ["In", "4c", 0.309, 0.25, 0.2529], ["In", "4c", 0.3142, 0.25, 0.8506], ["In", "4c", 0.4677, 0.25, 0.3699]], "relaxed_in": "r²SCAN", "starting_structure": "a calculated one from the Alexandria database"}, "ground_state": {"method": "r²SCAN", "program": "our DFT code", "energy_above_hull_meV_per_atom": 31, "magnetic_order": "none"}, "notes_on_the_results": {"notes": ["Within 1.5 eV of the Fermi level the density of states, per eV and atom and averaged over about 0.1 eV, is highest (0.48) at −1.35 eV. Within 1.5 eV of the Fermi level it is lowest (0.23) at +0.80 eV."]}, "run_times": {"this_property": ["Our DFT code, r²SCAN single point with density of states, 2 runs (28 atoms, 120 k-points, 540-point k-mesh for the density of states): 3.6 to 5.0 min each on 16 vCPUs (Intel Xeon).", "Of these, the runs added for the analysis of the shells (methods run: r²SCAN) used 79 vCPU-minutes.", "Of these, the runs added for the analysis of the Fermi level (methods run: r²SCAN) used 58 vCPU-minutes.", "A calculation may also rest on runs that weren't added for it."]}}